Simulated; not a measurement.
{"formula": "Na6Si3OS8", "space_group": "P2_1/c", "property": "the gap and the moments in a hybrid functional", "method": {"name": "a hybrid functional, starting from the crystal as relaxed in r²SCAN", "program": "dft", "settings": {"hybrid": "r2SCANh"}, "run_in": "r²SCANh", "as_run": ["The DFT code calculated the crystal as relaxed in r²SCAN, with no atom moved, in r²SCANh, which has 10% exact exchange at every range, with the rest of exchange and correlation from r²SCAN."], "in_general": "Bands and any moments are made self-consistent in the hybrid from the ground state's magnetic order, with atoms held and without spin–orbit coupling. The less a crystal screens, the more exact exchange it needs. In our tests against 125 nonmagnetic solids' measured gaps, HSE06 was mostly nearer where PBE0 gave under 5 eV, which averaged 0.5 too wide. PBE0 was nearer above. Beyond 6.5 eV both fell short. The DFT code gives the levels and the moments, and our own scripts find the band edges among them."}, "notes": ["The DFT code calculated the crystal as relaxed in r²SCAN, with no atom moved, in r²SCANh, which has 10% exact exchange at every range, with the rest of exchange and correlation from r²SCAN."], "structure": {"cell": {"a": 6.798, "b": 14.33, "c": 17.489, "beta": 112.23}, "sites": [["Na", "4e", 0.0105, 0.0744, 0.0888], ["Na", "4e", 0.0712, 0.6521, 0.8626], ["Na", "4e", 0.1024, 0.1861, 0.3256], ["Na", "4e", 0.2739, 0.0622, 0.5277], ["Na", "4e", 0.3485, 0.5011, 0.2919], ["Na", "4e", 0.4592, 0.1726, 0.9869], ["Si", "4e", 0.1911, 0.6462, 0.6509], ["Si", "4e", 0.3043, 0.643, 0.1246], ["Si", "4e", 0.4884, 0.2321, 0.1754], ["O", "4e", 0.1874, 0.7417, 0.1295], ["S", "4e", 0.0869, 0.5381, 0.1229], ["S", "4e", 0.1026, 0.1164, 0.843], ["S", "4e", 0.2092, 0.2464, 0.072], ["S", "4e", 0.2464, 0.6757, 0.3417], ["S", "4e", 0.2863, 0.5622, 0.574], ["S", "4e", 0.4116, 0.141, 0.2603], ["S", "4e", 0.4179, 0.6357, 0.0301], ["S", "4e", 0.4365, 0.6289, 0.775]], "relaxed_in": "r²SCAN", "starting_structure": "a measured one from the Crystallography Open Database"}, "values": {"band_gap_by_r²SCANh_in_eV": 4.7}, "notes_on_the_results": {"notes": ["Band gap (r²SCANh): 4.70 eV, indirect, from the zone-boundary point k = (0.5, 0, 0) to Γ. The least direct gap is 4.80 eV, at Γ. r²SCAN's own gap is 4.09 eV, and its least direct gap is 4.17 eV. Here k is in the reciprocal axes of the conventional cell."]}, "run_times": {"this_calculation": ["r²SCANh single point with band energies (72 atoms, 4 k-points, bands at 7 k-points): 1.9 min on 32 vCPUs (AMD EPYC)."]}}